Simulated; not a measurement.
{"formula": "C16Cl6F4", "space_group": "P2_1/c", "property": "orbital make-up of the electronic states", "method": {"name": "r²SCAN+rVV10, with Löwdin's projections of the states", "program": "our DFT code", "known_error": "In our tests on 61 crystals, our DFT code and VASP agreed within 0.05 eV on a centre and 1 point on a share nine times in ten, but another choice of orbitals often changes a share by 10 to 60% of itself, and typically moves a centre by 0.1 eV, or by 0.3 for an early metal's d and 0.7 for a metal's p."}, "notes": ["Our DFT code projects the states on free atoms' orbitals, made orthogonal by Löwdin's method, and our own script averages over energy, so counts and shares are approximate.", "A shell's centre is the mean energy of the middle 80% of its filled states, over all its element's atoms, and its marks are the means around their 10% and 90% points. Its count includes its share of the bonds, so a formally empty shell has one too.", "What a shell has below the lowest energy that is counted, as in the 2s bands of N, O and F, is left out, so its count can be short.", "Energies are from the valence-band top, and states are counted down to −12 eV. A shell may have gaps between its marks, so its centre is a mean and needn't be a level. Weight in a distant band can pull a mark far out, and the centre too.", "The shares of the highest filled and the lowest empty state are means over any states that are degenerate with them. Those within 0.3 eV can differ, since a flatter band nearby can outweigh that state.", "The rest of the states lies in shells that aren't named, such as most elements' outer s, or in no orbital, as between the atoms.", "The remaining notes are on the crystal's structure and ground state.", "In a crystal of molecules, the gap in r²SCAN+rVV10 was typically 35 to 45% narrower than by G₀W₀ in our tests."], "values": {"filled_shells": {"C 2p": {"electrons_per_atom": 2.4, "centre_eV": -5.88, "lower_mark_eV": -9.8, "upper_mark_eV": -1.4}, "Cl 3p": {"electrons_per_atom": 5.0, "centre_eV": -3.73, "lower_mark_eV": -7.2, "upper_mark_eV": -1.8}, "F 2p": {"electrons_per_atom": 5.1, "centre_eV": -6.71, "lower_mark_eV": -9.7, "upper_mark_eV": -3.9}}, "shares_within_0.3_eV_of_the_valence_band_top_percent": {"C 2p": 74, "Cl 3p": 15, "F 2p": 10, "the rest": 1}, "shares_within_0.3_eV_of_the_conduction_band_bottom_percent": {"C 2p": 86, "F 2p": 6, "Cl 3p": 5, "the rest": 3}, "shares_of_the_highest_filled_state_percent": {"C 2p": 76, "Cl 3p": 12, "F 2p": 10, "the rest": 1}, "shares_of_the_lowest_empty_state_percent": {"C 2p": 86, "F 2p": 8, "Cl 3p": 4, "the rest": 2}}, "structure": {"cell": {"a": 11.001, "b": 4.725, "c": 15.196, "beta": 114.18}, "sites": [["C", "4e", 0.0015, 0.2193, 0.0895], ["C", "4e", 0.046, 0.5716, 0.9856], ["C", "4e", 0.093, 0.5812, 0.3859], ["C", "4e", 0.1413, 0.1593, 0.1345], ["C", "4e", 0.1857, 0.5077, 0.0326], ["C", "4e", 0.2278, 0.6393, 0.4315], ["C", "4e", 0.2298, 0.201, 0.6077], ["C", "4e", 0.2727, 0.6571, 0.0032], ["Cl", "4e", 0.2033, 0.5936, 0.7232], ["Cl", "4e", 0.3387, 0.4579, 0.4007], ["Cl", "4e", 0.3961, 0.2176, 0.1672], ["F", "4e", 0.0591, 0.1162, 0.8176], ["F", "4e", 0.4032, 0.6138, 0.0426]], "relaxed_in": "r²SCAN+rVV10", "starting_structure": "a calculated one from the Materials Cloud three-dimensional crystals database, as copied in the data set Massive Atomic Diversity"}, "ground_state": {"method": "r²SCAN+rVV10", "program": "our DFT code", "energy_above_hull_meV_per_atom": 174, "magnetic_order": "none"}, "run_times": {"this_property": ["Our DFT code, r²SCAN+rVV10 single point with density of states (52 atoms, 54 k-points, 288-point k-mesh for the density of states): 2.5 min on 16 vCPUs (Intel Xeon)."]}}